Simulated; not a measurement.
{"formula": "BaSrPI", "space_group": "R3m", "property": "effective masses", "method": {"name": "r²SCAN+rVV10 without spin–orbit coupling or phonons, as the bare bands' conductivity masses, averaged over each edge's carriers at 300 K", "program": "The DFT code and BoltzTraP2 26.3.1", "known_error": "We have no test on bands as narrow as its holes', whose masses depend strongly on the functional, and whose real carriers often hop as small polarons, while in our tests the electrons' masses of 12 semiconductors were 8% off HSE06's."}, "notes": ["A carrier's mass is the harmonic mean over directions.", "The distance to the next band is the least at one k-point, among the states within 0.1 eV of the edge.", "Spin–orbit coupling on its heavy atoms can change the masses markedly.", "Coordinates of k are in the reciprocal axes of the conventional cell.", "The remaining notes are on the crystal's structure and ground state.", "The gap in r²SCAN+rVV10 is typically 20 to 30% too narrow, by our tests."], "caution": "Some of these results are doubtful; see the notes after them.", "structure": {"cell": {"a": 4.612, "c": 24.058}, "sites": [["Ba", "3a", 0, 0, 0], ["Sr", "3a", 0, 0, 0.4655], ["P", "3a", 0, 0, 0.7367], ["I", "3a", 0, 0, 0.2278]], "relaxed_in": "r²SCAN+rVV10", "starting_structure": "a calculated one from the Open Quantum Materials Database"}, "values": {"electron_mass_mₑ": 0.47, "electron_masses_by_direction_mₑ": {"in the ab plane": 0.46, "along c": 0.48}, "electron_density_of_states_mass_mₑ": 1.1, "effective_density_of_conduction_states_at_300_K_per_cm3": 3e+19, "conduction_bottom_at": "zone-boundary point k = (0, 0.5, 1)", "distance_to_the_next_conduction_band_eV": 1.74, "hole_mass_mₑ": 4.5, "hole_masses_by_direction_mₑ": {"in the ab plane": 3.5, "along c": 11}, "hole_density_of_states_mass_mₑ": 15, "effective_density_of_valence_states_at_300_K_per_cm3": 1.5e+21, "valence_top_at": "zone-boundary point k = (0, 0.5, 1)", "distance_to_the_next_valence_band_eV": 0.0}, "ground_state": {"method": "r²SCAN+rVV10", "program": "dft", "energy_above_hull_meV_per_atom": 6, "magnetic_order": "none"}, "notes_on_the_results": {"notes": ["With spin–orbit coupling the valence top is at Γ, so the holes' masses may differ from these."]}, "run_times": {"this_property": ["r²SCAN+rVV10 single point with band energies, 4 runs (4 atoms, 64 k-points): from 4 s (bands at 1 k-point) to 18 s (bands at 258 k-points) on 4 vCPUs (AMD EPYC), summing to 38 s.", "r²SCAN+rVV10 single point with band energies, 3 runs (4 atoms, 64 k-points): from 8 s (bands at 274 k-points) to 11 s (bands at 320 k-points) on 16 vCPUs, summing to 30 s.", "BoltzTraP2, band interpolation and Boltzmann transport (4 atoms, 3 bands, 669 irreducible k-points): 36 s on 4 vCPUs (Intel Xeon).", "Together these used 13 vCPU-minutes."]}}